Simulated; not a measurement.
{"formula": "YAl3N4", "space_group": "Cm", "property": "a dopant's or impurity's charge states, levels and formation energy", "of": {"defect": "B on Al's site", "site": ["Al", "2a", 0.4979, 0, 0.4855]}, "series": ["Guests on Al's site in YAl3N4 (Cm)", "B on Al's site in different crystals"], "results": {"r²SCAN": {"method": {"name": "r²SCAN supercell at one k-point, searched from several starting structures in PBEsol, corrected for its size, and set against HSE06's band edges, with the energies of the states that are stable or nearly so from a larger supercell of 144 atoms", "program": "VASP 6.6.1 for the supercells and the alignment of the band edges, and our DFT code for the host's permittivities, gap in HSE06 and competing phases, with our own scripts for the search, the relaxations and the size correction", "known_error": "As it's run here, against 16 measured levels of s and p elements on a site (12 in Si or Ge), this method was 0.09 eV off on average, or 7% of the gap (34% at worst), where guessing mid-gap is 31% off. That passed our mark. It gave no value for 2 more. The tests of the method as it's run here weren't blind: the calculation, and our rules for which values count, were refined after results on those cases had been seen, though nothing was fitted to them. Localised holes have come out as much as 0.8 eV too deep, which for Zn in Ga₂O₃ was 108% of the measured depth. Formation energies were checked only for 8 interstitial 3d metals in Si, and were 0.43 eV (16%) from measured ones on average, and mostly too low.", "formation_energies": "They are VASP's, all lowered by 0.01 eV, which is our DFT code's difference from it on single points at a charge of 0, each with its own elements. That is because VASP's PAW files here are lighter."}, "values": {"host_band_gap_in_HSE06_eV": 3.71, "stable_charges": null, "transition_levels": [{"charges": "+3/+2", "above_valence_band_eV": null, "below_conduction_band_eV": null}, {"charges": "+2/+1", "above_valence_band_eV": null, "below_conduction_band_eV": null}, {"charges": "+1/0", "rests_on": "the carrier's orbital in the distorted cell without it, which avoids self-interaction", "above_valence_band_eV": 0.82, "below_conduction_band_eV": 2.89, "kind": "hole localised at the defect"}], "formation_energy_with_fermi_level_at_valence_band_top_eV": {"+4": -0.82, "+3": -0.82, "+2": null, "+1": 0.62, "0": 1.44, "-1": 5.26, "-2": 9.41}, "formation_energy_with_fermi_level_in_mid_gap_eV": 1.44, "growth_for_these_energies": {"favours_the_defect": "most", "chemical_potentials_from_elements_at_0_K_eV": {"B": -0.43}, "in_equilibrium_with": ["the phases into which the crystal would decompose, in its place", "solid BN from the Materials Project", "solid AlN from the Materials Project"]}, "unpaired_electrons": {"+3": 1, "+2": 0, "+1": 1, "0": 0}}, "bader_charges": {"method": "Bader's partition of r²SCAN's density in our DFT code, on VASP's structures and spins, in units of e. They are usually much smaller than formal charges.", "by_the_cell's_charge": {"+3": {"guest": 2.22, "atom_that_it_replaces": 2.49, "nearest_neighbours": [{"element": "N", "count": 3, "mean_charge": -1.89, "in_the_perfect_crystal": -2.3}]}, "0": {"guest": 2.28, "atom_that_it_replaces": 2.49, "nearest_neighbours": [{"element": "N", "count": 3, "mean_charge": -2.28, "in_the_perfect_crystal": -2.3}]}}}, "second_code": {"method": "Our DFT code repeated the stable states in r²SCAN as single points on VASP's structures and spins, with its own PAW files and its own energies of the elements. It then searched each for a lower electronic state, with the spin free and the atoms held. The structures, the band edges, any change in a larger supercell and any hydrogen-like estimate are taken from the first calculation, so those aren't checked. For a localised carrier only the closed shell at its structure was repeated, since its energy is taken from that.", "levels_above_valence_band": {"(+1/0)": {"VASP_eV": 0.82, "dft_eV": 0.82, "difference_as_percent_of_the_gap": 0.2}}, "formation_energy_from_the_elements_in_mid_gap": {"VASP_eV": 1.96, "dft_eV": 1.95, "difference_as_percent": -0.6}, "search_by_charge": {"+3": "It found no state more than 0.05 eV lower.", "0": "It found no state more than 0.05 eV lower."}}}, "HSE06": {"method": {"name": "HSE06 supercell at one k-point, with the atoms relaxed from where r²SCAN left them after a search in PBEsol, and corrected for its size, with r²SCAN's changes of energy in a larger supercell of 144 atoms", "program": "Our DFT code, after the semilocal runs in VASP 6.6.1, with our own scripts for the search, the relaxations and the size correction", "known_error": "As it's run here, against 18 measured levels of s and p elements on a site (13 in Si or Ge), this method was 0.08 eV off on average, or 9% of the gap (36% at worst), and mostly too high, where guessing mid-gap is 32% off. That passed our mark. The tests of the method as it's run here weren't blind: the calculation, and our rules for which values count, were refined after results on those cases had been seen, though nothing was fitted to them. It usually binds a localised hole less deeply than the study in r²SCAN does."}, "values": {"host_band_gap_eV": 3.73, "stable_charges": null, "transition_levels": [{"charges": "+4/+3", "above_valence_band_eV": 0.08, "below_conduction_band_eV": 3.65}, {"charges": "+3/0", "above_valence_band_eV": null, "below_conduction_band_eV": null}]}}, "DD-RSH-CAM": {"method": {"name": "DD-RSH-CAM supercell at one k-point, with the atoms relaxed from where r²SCAN left them after a search in PBEsol, and corrected for its size, with r²SCAN's changes of energy in a larger supercell of 144 atoms", "program": "Our DFT code, after the semilocal runs in VASP 6.6.1, with our own scripts for the search, the relaxations and the size correction", "known_error": "As it's run here, against 16 measured levels of s and p elements on a site (13 in Si or Ge), this method was 0.10 eV off on average, or 10% of the gap (42% at worst), and mostly too high, where guessing mid-gap is 31% off. That passed our mark. It gave no value for 2 more. The tests of the method as it's run here weren't blind: the calculation, and our rules for which values count, were refined after results on those cases had been seen, though nothing was fitted to them. Localised holes have come out over 1 eV too deep, which for Li in MgO is over 150% of the measured depth."}, "values": {"host_band_gap_eV": 4.26, "stable_charges": null, "transition_levels": [{"charges": "+4/+3", "above_valence_band_eV": 0.61, "below_conduction_band_eV": 3.65}, {"charges": "+3/+1", "above_valence_band_eV": null, "below_conduction_band_eV": null}, {"charges": "+1/0", "above_valence_band_eV": 1.3, "below_conduction_band_eV": 2.96}, {"charges": "0/-1", "above_valence_band_eV": 4.06, "below_conduction_band_eV": 0.2}]}}}, "formation_energy_from_the_elements_in_mid_gap": {"about": "The guest comes from its element at 0 K, and any atom that it replaces returns to its own, so no compound limits their chemical potentials. The Fermi level is in the middle of HSE06's gap, and each method has its own lowest charge there. The elements have r²SCAN's structures and magnetic orders in each method, but for weak moments and moves worth under 0.05 eV, and any change that r²SCAN found in a larger supercell is added in each. Unless it's noted otherwise, the r²SCAN and rev-vdW-DF2 values are VASP's, shifted by our DFT code's difference from it on single points in r²SCAN. The HSE06 value comes from the same code and supercells as its levels, with no dispersion forces. The rev-vdW-DF2 value comes from single points in VASP on r²SCAN's structures and spins, at each charge within 0.5 eV of the lowest in r²SCAN. HSE06's and rev-vdW-DF2's formation energies haven't been checked against measurements.", "r²SCAN": {"program": "VASP, shifted towards our DFT code", "charge": 0, "energy_eV": 1.95}, "HSE06": {"program": "our DFT code", "charge": 0, "energy_eV": 1.85, "by_charge_with_fermi_level_at_valence_band_top_eV": {"0": 1.85}}, "rev-vdW-DF2": {"program": "VASP, shifted towards our DFT code", "charge": 0, "energy_eV": 1.82}, "agreement": {"on_the_sign": "they agree", "spread_eV": 0.13, "spread_as_percent_of_the_mean_size": 7}}, "explaining_quantities": {"about": "These are for the first supercell, and the charges that came out stable, except those whose energy is only an estimate. Each functional relaxes from the last one's structure, and stops once it's predicted to gain under 8 meV more (16 in r²SCAN, after its first step), so distances may be a few hundredths of an Å off its own minimum, or still the last one's. One k-point can split bonds that should be equal, by as much as 6% for a soft centre in a narrow gap, and so a splitting of that size doesn't show a real distortion. A guest's move off its site may be false too. Orbitals are Kohn–Sham ones at the supercell's one k-point, which misses the band edges, and count from that functional's own valence-band top with no correction for the cell's charge, so they aren't transition levels. The nearest atoms needn't all be bonded.", "host_band_edges_on_r²SCAN's_structure_with_the_mean_potentials_aligned": {"r²SCAN": {"valence_band_top_eV": 0.0, "conduction_band_bottom_eV": 2.99}, "HSE06": {"valence_band_top_eV": -0.67, "conduction_band_bottom_eV": 3.04}}, "host_static_permittivity_in_r²SCAN_principal_values": [9.7, 9.8, 11.6], "r²SCAN": {"moments_and_shares": "within VASP's atomic spheres", "nearest_atoms_of_the_replaced_atom_Å": {"N": [1.85, 1.91, 1.91, 2.02]}, "by_charge": {"+3": {"is_settled": false, "nearest_atoms_Å": {"N": [1.47, 1.47, 1.51, 2.53]}, "guest_off_its_site_Å": 0.33, "largest_move_of_a_host_atom_Å": 2.03, "the_cell's_moment_μB": 1, "moment_on_the_guest_μB": -0.02, "highest_filled_orbital": {"eV": -0.1, "percent_on_the_guest": 0}, "lowest_empty_orbital": {"eV": 1.44, "percent_on_the_guest": 0}}, "+1": {"is_settled": false, "nearest_atoms_Å": {"N": [1.46, 1.55, 1.55, 2.41]}, "guest_off_its_site_Å": 0.74, "largest_move_of_a_host_atom_Å": 0.47, "percent_of_the_trapped_carrier_on_the_guest": 0}, "0": {"is_settled": false, "no_atom_moved_in_this_functional": true, "nearest_atoms_Å": {"N": [1.45, 1.55, 1.55, 2.44]}, "guest_off_its_site_Å": 0.75, "largest_move_of_a_host_atom_Å": 0.49, "the_cell's_moment_μB": 0, "highest_filled_orbital": {"eV": 0.21, "percent_on_the_guest": 0}, "lowest_empty_orbital": {"percent_on_the_guest": 4}}}}, "HSE06": {"moments_and_shares": "Hirshfeld's and Voronoi's, in our DFT code", "nearest_atoms_of_the_replaced_atom_Å": {"N": [1.85, 1.92, 1.91, 2.03]}, "by_charge": {"+4": {"is_settled": false, "nearest_atoms_Å": {"N": [1.45, 1.45, 1.53, 2.49]}, "guest_off_its_site_Å": 0.39, "largest_move_of_a_host_atom_Å": 2.02, "the_cell's_moment_μB": 0, "highest_filled_orbital": {"eV": -0.22, "percent_on_the_guest": 1}, "lowest_empty_orbital": {"eV": 2.11, "percent_on_the_guest": 2}}, "+3": {"is_settled": false, "nearest_atoms_Å": {"N": [1.47, 1.47, 1.51, 2.52]}, "guest_off_its_site_Å": 0.34, "largest_move_of_a_host_atom_Å": 2.02, "the_cell's_moment_μB": 1, "moment_on_the_guest_μB": 0.02, "highest_filled_orbital": {"eV": -0.06, "percent_on_the_guest": 1}, "lowest_empty_orbital": {"eV": 2.44, "percent_on_the_guest": 2}}, "0": {"is_settled": false, "nearest_atoms_Å": {"N": [1.46, 1.55, 1.56, 2.44]}, "guest_off_its_site_Å": 0.75, "largest_move_of_a_host_atom_Å": 0.48, "the_cell's_moment_μB": 0, "highest_filled_orbital": {"eV": 0.21, "percent_on_the_guest": 1}, "lowest_empty_orbital": {"eV": 4.28, "percent_on_the_guest": 2}}}}, "DD-RSH-CAM": {"moments_and_shares": "Hirshfeld's and Voronoi's, in our DFT code", "nearest_atoms_of_the_replaced_atom_Å": {"N": [1.85, 1.91, 1.91, 2.03]}, "by_charge": {"+4": {"is_settled": false, "nearest_atoms_Å": {"N": [1.44, 1.45, 1.53, 2.48]}, "guest_off_its_site_Å": 0.4, "largest_move_of_a_host_atom_Å": 2.0, "the_cell's_moment_μB": 0, "highest_filled_orbital": {"eV": -0.21, "percent_on_the_guest": 1}, "lowest_empty_orbital": {"eV": 3.08, "percent_on_the_guest": 2}}, "+3": {"is_settled": false, "nearest_atoms_Å": {"N": [1.47, 1.46, 1.51, 2.52]}, "guest_off_its_site_Å": 0.35, "largest_move_of_a_host_atom_Å": 2.02, "the_cell's_moment_μB": 1, "moment_on_the_guest_μB": 0.02, "highest_filled_orbital": {"eV": -0.08, "percent_on_the_guest": 1}, "lowest_empty_orbital": {"eV": 3.48, "percent_on_the_guest": 2}}, "+1": {"is_settled": false, "nearest_atoms_Å": {"N": [1.46, 1.55, 1.55, 2.4]}, "guest_off_its_site_Å": 0.75, "largest_move_of_a_host_atom_Å": 0.45, "the_cell's_moment_μB": 1, "moment_on_the_guest_μB": 0.0, "highest_filled_orbital": {"eV": 0.05, "percent_on_the_guest": 1}, "lowest_empty_orbital": {"eV": 2.69, "percent_on_the_guest": 1}}, "0": {"is_settled": false, "nearest_atoms_Å": {"N": [1.46, 1.55, 1.56, 2.44]}, "guest_off_its_site_Å": 0.75, "largest_move_of_a_host_atom_Å": 0.51, "the_cell's_moment_μB": 0, "highest_filled_orbital": {"eV": 0.25, "percent_on_the_guest": 1}, "lowest_empty_orbital": {"eV": 4.92, "percent_on_the_guest": 2}}, "-1": {"is_settled": false, "nearest_atoms_Å": {"N": [1.46, 1.5, 1.53, 2.36]}, "guest_off_its_site_Å": 0.89, "the_cell's_moment_μB": 1, "moment_on_the_guest_μB": 0.02, "highest_filled_orbital": {"eV": 2.72, "percent_on_the_guest": 2}, "lowest_empty_orbital": {"eV": 4.88, "percent_on_the_guest": 1}}}}}, "structure": {"host": {"relaxed_in": "r²SCAN", "relaxed_by": "our DFT code", "cell": {"a": 11.845, "b": 3.271, "c": 5.736, "beta": 118.34}, "sites": [["Y", "2a", 0, 0, 0], ["Al", "2a", 0.2359, 0, 0.8852], ["Al", "2a", 0.4979, 0, 0.4855], ["Al", "2a", 0.7508, 0, 0.414], ["N", "2a", 0.053, 0, 0.6809], ["N", "2a", 0.3036, 0, 0.2896], ["N", "2a", 0.5731, 0, 0.2669], ["N", "2a", 0.7878, 0, 0.784]], "starting_structure": "an ordered model of a disordered alloy, made by putting other elements into a structure from the Materials Project or the Crystallography Open Database and relaxing it with the learned potential PET-OMat"}, "defect_in_r²SCAN": {"supercell_vectors_Å": [[0.0, -9.812, 0.0], [9.133, 0.0, 5.029], [-8.634, -4.906, 5.067]], "the_16_nearest_atoms_from_the_guest_by_charge_Å": {"+3, not settled": [["N", 0.27, 1.35, 0.52], ["N", 0.27, -1.35, 0.52], ["N", -0.58, 0.01, -1.39], ["N", -1.97, -0.02, -1.58], ["Al", 1.84, 1.56, 1.69], ["Al", 1.84, -1.57, 1.69], ["Y", -1.28, 1.62, 2.2], ["Y", -1.29, -1.63, 2.19], ["N", 2.85, 0.0, 1.17], ["Y", 1.19, 1.48, -2.57], ["Y", 1.2, -1.48, -2.58], ["Al", -0.03, 3.28, -0.36], ["Al", -0.03, -3.28, -0.36], ["Al", -2.87, -1.8, -0.62], ["Al", -2.88, 1.81, -0.61], ["N", -1.29, -0.01, 3.56]], "+1, not settled": [["N", 0.82, 0.0, -1.2], ["N", -0.39, 1.37, 0.61], ["N", -0.39, -1.37, 0.6], ["N", 2.07, 0.0, 1.23], ["Al", 1.15, 1.62, 1.76], ["Al", 1.15, -1.62, 1.76], ["Al", 2.64, 0.0, -0.65], ["Y", 0.65, 1.57, -2.7], ["Y", 0.65, -1.57, -2.7], ["N", -2.85, 0.0, -1.55], ["Al", -0.63, -3.22, -0.33], ["Al", -0.63, 3.22, -0.33], ["Y", -1.96, -1.6, 2.18], ["Y", -1.97, 1.6, 2.19], ["N", 0.82, 3.26, -1.45], ["N", 0.82, -3.26, -1.45]], "0, not settled": [["N", 0.84, 0.0, -1.19], ["N", -0.38, 1.37, 0.61], ["N", -0.37, -1.38, 0.61], ["N", 2.09, 0.0, 1.25], ["Al", 1.17, -1.6, 1.76], ["Al", 1.16, 1.6, 1.76], ["Al", 2.65, 0.0, -0.62], ["Y", 0.62, -1.56, -2.68], ["Y", 0.62, 1.57, -2.68], ["N", -2.85, 0.01, -1.58], ["Al", -0.64, -3.21, -0.32], ["Al", -0.64, 3.21, -0.32], ["Y", -1.97, -1.59, 2.16], ["Y", -1.97, 1.6, 2.16], ["N", 0.81, -3.26, -1.45], ["N", 0.81, 3.26, -1.44]]}}}, "notes": {"on all the methods": ["Charges from +4 to −4 were calculated, in a supercell of 72 atoms whose images lie 9.8 Å apart. There, at one mean-value k-point, away from Γ, VASP relaxed 228 defect structures with PBEsol, and then, with r²SCAN, the best at each charge that the defect held. A relaxation stops, often at its first step in the second functional, once it is predicted to gain under 4 meV more in the first or 8 meV in the second (16 after its first step), and that gain is counted. One that runs out of steps may have up to 50 meV left. The size correction (after Kumagai and Oba) uses a static permittivity of 9.7 to 11.6 by axis. Of the structures in PBEsol, 72 began from random distortions on the reported site, at charges of +4, +3, +2, 0, −1 and −2, and 29 of these came to no usable end. Where PBEsol left other forms near the best there, the lowest few were relaxed in r²SCAN too. Last, nine in PBEsol began from the best structure of a nearby charge. That stage found no clearly lower state that is counted. Since the first supercell's size can decide between close structures, two more of them, at charges of 0 and −1, were relaxed in r²SCAN in a larger one too. No clearly lower state came of that. Each of three sites of Al had its own search through the charges. The numbers here are for the site Al2, on which the defect costs least in r²SCAN, to within 0.1 eV, in mid-gap.", "The levels on the other sites are only for information, and are from r²SCAN's energies in the first supercell, counted from HSE06's valence-band top. On Al3 it costs 0.33 eV more in mid-gap, and has (+4/+3) at 0.79 eV; (+3/0) at 0.83 eV.", "An electron that might trap itself beside it wasn't sought.", "Only the nearest neighbours are listed, so longer bonds may be left out.", "An element's sites are numbered in the order in which the structure lists them.", "Every value leaves out spin–orbit coupling, which in r²SCAN hardly changes the host's gap.", "The host was relaxed with its symmetry kept. On a coarser k-mesh that both codes took, VASP's gap with the supercell's PAW files differs from our DFT code's in HSE06 by −0.021 eV (−0.6%), and in DD-RSH-CAM by −0.032 eV (−0.8%).", "DD-RSH-CAM's share of exact exchange comes from the electronic permittivity in r²SCAN, and wasn't made self-consistent. Fitted to the screening in the random-phase approximation on r²SCAN's bands, its inverse range is 1.39 Å⁻¹.", "The search can still miss a lower structure. In 91 settled defects of a random sample, twelve further random starting structures at each charge that they held lowered the least energy at some Fermi level by over 0.1 eV in 11, in r²SCAN's first supercell. The median of those falls was 0.4 eV (17% of the gap), and the largest 1.9 eV. Counting unstable charges too, 27 of 424 states fell by over 0.1 eV. This record's values include no such further random structures.", "To scale any error here, 0.1 eV is 2.7% of this crystal's gap in HSE06. The tests and other runs of ours that the methods' notes cite mostly used earlier builds of the programs."], "on r²SCAN": ["Aligned by the mean electrostatic potential, HSE06's valence-band top lies 0.67 eV below r²SCAN's, and its conduction-band bottom 0.05 eV above r²SCAN's, whose gap is 2.99 eV with the supercell's settings. Unless it is said below, a deep level stays put while those edges move, so its depth changes by that edge's shift.", "With r²SCAN, VASP also relaxed the states that are stable or nearly so in a larger supercell, of 144 atoms whose images lie 12.4 Å apart, and corrected them likewise. That changed their energies by −0.28 eV at +4, −0.18 eV at +3, −0.08 eV at +2, −0.07 eV at +1 with the hole trapped, +0.02 eV at 0 and +0.33 eV at −1. The results include those changes, while the structures and the relaxation that follows a capture are the first cell's. Any other charge takes the change of the nearest one that was repeated without a trapped carrier. Counting from the valence-band top, the first cell alone gave (+3/+1) at 0.67 eV; (+1/0) at 0.72 eV; (0/−1) at 3.51 eV. Not all of that is settled.", "At the level (+1/0) the hole is localised on a single N (one with 3 Al and 1 Y neighbours). Its energy is taken from the orbital that it empties, in the distorted cell with that orbital filled, since r²SCAN would spread it out, and moves with the valence-band top from r²SCAN to HSE06. No negative state was found to be stable in the gap (though the crossing (0/−1) lies only 0.11 eV inside the conduction band).", "At a charge of 0, it has 3 N at 1.45 to 1.55 Å, where Al had 4 N at 1.85 to 2.03 Å (of which 1 N is now 3.26 Å away), and lies 0.8 Å off the site. At a charge of +3, with one unpaired electron and 56% of the atoms' spin on one N, it has 3 N at 1.47 to 1.51 Å, where Al had 4 N at 1.85 to 2.03 Å (of which 1 N is now 2.53 Å away), and lies 0.3 Å off the site, and one N atom has moved 2.0 Å off its site, and two N have formed a bond of 1.40 Å. At a charge of +1 the defect has the localised hole. 56% of its orbital is on one N, with 10% on one Y and 6% on another N, up to 4.8 Å away. The first N's 3 bonds to Al, of 1.93 Å, lengthen by between 0.05 and 0.11 Å, and its bond to Y, of 2.48 Å, lengthens by 0.10 Å.", "At a charge of −2 it or the atoms near it can rearrange, but the best such structure that was found misses being stable by 0.55 eV where it comes nearest: it has 3 N at 1.43 to 1.48 Å, where Al had 4 N at 1.85 to 2.03 Å (of which 1 N is now 3.36 Å away), and lies 0.9 Å off the site, and one N atom has moved 1.2 Å off its site.", "These energies put the crystal 276 meV per atom above its competing phases of other formulas, so it is taken as level with them, which narrows the chemical potentials' range or fixes them.", "The following capture's numbers are only for information, and aren't settled, since the energy of one of its two charges isn't. At a charge of +3 the defect can capture an electron from the conduction-band bottom, which frees 2.88 eV. The atoms then move, by 1.6 amu^½ Å in mass-weighted distance, and give 0.94 eV to phonons, so the emission peaks at 1.94 eV. Of that relaxation, 0.18 eV is the correction for the cell's size, mostly for the ions' polarisation beyond it. The motion and its forces are only those within the cell. By the forces that set off that motion, the phonons' mean energy is 88 meV, and so the Huang–Rhys factor is 11. That makes the band 0.68 eV wide at half its height in the cold, and 0.70 eV at 300 K. The two states' parabolas cross 1.00 eV up, which is the classical barrier to capture without light. Any error in HSE06's gap passes into these energies. This capture is at the level (+3/+2), 0.83 eV above the valence-band top and 2.88 eV below the conduction-band bottom. That isn't among the levels above, since the state at a charge of +2 misses being stable by 0.11 eV where it comes nearest. In that state, it has 3 N at 1.50 Å, where Al had 4 N at 1.85 to 2.03 Å (of which 1 N is now 2.52 Å away), and lies 0.3 Å off the site, and one N atom has moved 1.9 Å off its site, and two N have formed a bond of 1.56 Å.", "The closed shell at a charge of +2 came out unstable beside a stable open one, from whose structure it may not have been started. So a lower form or spin of it may have been missed, and its energy and levels aren't settled. By this method a hole also traps itself in the perfect crystal, by perhaps 0.18 eV, so no more than the rest of its depth binds it to the defect.", "These numbers aren't settled, and are only for information. The charges that came out stable are +3, +1 and 0. With the Fermi level at the valence-band top, the formation energy came out at 0.01 eV at a charge of +2. Counted from the valence-band top, the runs put the level (+3/+1) at 0.72 eV.", "With the Fermi level at the valence-band top, the formation energy is 14.15 eV at a charge of −3 and 19.25 eV at −4. By these runs those charges are never stable, and in a larger cell the defect may not keep them.", "N₂ is taken as no richer than at 1000 K and 1 bar, and all else is at 0 K. With the Fermi level less than 0.27 eV above the valence-band top its energy is below zero, so it would form until it had pushed the Fermi level back. No growth is in equilibrium with so unstable a crystal. ", "The size correction reaches 2.5 eV in the first supercell, so the energy at a charge of +4 is less sure. HSE06 often makes so wide a gap too narrow, by a few tenths of an eV or, in the widest, by over 2 eV, so levels may lie further from one edge or both than is given, and one just inside the true gap may be missed. The edges' error also passes into the formation energies of charged states, and of those with a shallow or localised carrier.", "The chemical potentials rest on energies at 0 K in r²SCAN, by our DFT code, of the elements, the host and any competing phases, each relaxed within its symmetry and searched for lower magnetic states in small cells. Those phases were picked from lists of known and predicted crystals by earlier calculations and learned potentials' estimates, so one may have been missed. Unmeasured cells that seem to be only the host with a little of the guest weren't counted.", "The formation energy depends only on the difference between the two chemical potentials, and other pairs may give the same."], "on HSE06": ["Our DFT code then relaxed the perfect cell and ten of the defect's structures in HSE06, on the same lattice. The perfect cell's atoms moved by up to 0.01 Å, which gained 0.02 eV, and the defect's structures were given the same moves beforehand. The valence-band top and the gap of 3.73 eV are HSE06's by our DFT code for the crystal's own cell, whose atoms were relaxed likewise, but on a k-mesh and with its symmetry kept. That widened the gap by 0.02 eV.", "The study in r²SCAN has these doubts. The closed shell at a charge of +2 came out unstable beside a stable open one, from whose structure it may not have been started. So a lower form or spin of it may have been missed, and its energy and levels aren't settled. By this method a hole also traps itself in the perfect crystal, by perhaps 0.18 eV, so no more than the rest of its depth binds it to the defect. The hybrid started only from its structures, so a level beside a charge of +2 isn't settled here either.", "At each structure's end our DFT code searched for a lower electronic state, with the net spin free. The atoms were held in that search, so it can miss a state that is lower only once they have moved. For the states that count it found none more than 0.03 eV lower.", "With r²SCAN, VASP also relaxed the states that are stable or nearly so in a larger supercell, of 144 atoms whose images lie 12.4 Å apart, and corrected them likewise. That changed their energies by −0.28 eV at +4, −0.18 eV at +3, −0.08 eV at +2, −0.07 eV at +1, +0.02 eV at 0 and +0.33 eV at −1. HSE06 wasn't run in that cell, and its energies at those charges are given the same changes. Any other charge takes the change of the nearest one that was repeated without a trapped carrier. Where its own hole is spread and not trapped, that state takes the change of the one without it.", "As the Fermi level rises through the gap, the defect's charge seems to go from +4 to +3, then 0. (+4/+3) lies 0.08 eV above the valence-band top and 3.65 eV below the conduction-band bottom. (+3/0) isn't settled, and came out 0.74 eV above the valence-band top and 2.99 eV below the conduction-band bottom. It takes more than one electron at once, but there the charge +2 lies 0.06 eV higher and +1 lies 0.01 eV higher, so near that a negative U isn't shown. No negative state was found to be stable in the gap (though −1 misses by under 0.01 eV).", "Counting from the valence-band top, the study from r²SCAN's energies, in HSE06's gap of 3.71 eV on r²SCAN's structure, has (+3/+1) at 0.72 eV; (+1/0) at 0.82 eV. That study's energy at a charge of +1 isn't plain r²SCAN's, whose self-interaction tends to spread a carrier. The trapped hole's energy is taken from its orbital, as calculated in the same structure without that carrier. Not all of that study's levels are settled.", "At a charge of 0, it has 3 N at 1.46 to 1.56 Å, where Al had 4 N at 1.85 to 2.03 Å (of which 1 N is now 3.26 Å away), and lies 0.8 Å off the site. At a charge of +3, with one unpaired electron and 73% of the atoms' spin on two N, it has 3 N at 1.47 to 1.51 Å, where Al had 4 N at 1.85 to 2.03 Å (of which 1 N is now 2.52 Å away), and lies 0.3 Å off the site, and one N atom has moved 2.0 Å off its site, and two N have formed a bond of 1.39 Å. At a charge of +4, it has 3 N at 1.45 to 1.53 Å, where Al had 4 N at 1.85 to 2.03 Å (of which 1 N is now 2.49 Å away), and lies 0.4 Å off the site, and one N atom has moved 2.0 Å off its site, and two N have formed a bond of 1.25 Å.", "At a charge of −2 it can rearrange, but the best such structure that was found misses being stable by 0.28 eV where it comes nearest: it has 3 N at 1.43 to 1.48 Å, where Al had 4 N at 1.85 to 2.03 Å (of which 1 N is now 3.37 Å away), and lies 0.9 Å off the site, and one N atom has moved 1.2 Å off its site.", "The defect's own relaxation in HSE06 gained 0.07 eV at +4, 0.02 eV at +3, 0.02 eV at +2, 0.02 eV at +1, 0.01 eV at 0, 0.03 eV at −1, 0.02 eV at −2, 0.02 eV at −3 and 0.02 eV at −4. With self-interaction taken out, the study in r²SCAN traps a hole 0.82 eV from the valence-band top, at a charge of +1. Methods can differ by half an eV or more on such a carrier, even on one structure.", "The following capture's numbers are only for information, and aren't settled, since one of its two states isn't counted as stable. At a charge of +3 the defect can capture an electron from the conduction-band bottom, which frees 2.93 eV. The atoms then move, by 1.6 amu^½ Å in mass-weighted distance, and give 0.91 eV to phonons, so the emission peaks at 2.02 eV. Of that relaxation, 0.18 eV is the correction for the cell's size, mostly for the ions' polarisation beyond it. The motion and its forces are only those within the cell. By the forces that set off that motion, the phonons' mean energy is 91 meV, and so the Huang–Rhys factor is 10. That makes the band 0.68 eV wide at half its height in the cold, and 0.70 eV at 300 K. The two states' parabolas cross 1.1 eV up, which is the classical barrier to capture without light. Any error in HSE06's gap passes into these energies. This capture is at the level (+3/+2), 0.80 eV above the valence-band top and 2.93 eV below the conduction-band bottom. That isn't among the levels above, since the state at a charge of +2 misses being stable by 0.06 eV where it comes nearest. In that state, it has 3 N at 1.50 Å, where Al had 4 N at 1.85 to 2.03 Å (of which 1 N is now 2.51 Å away), and lies 0.3 Å off the site, and one N atom has moved 1.9 Å off its site, and two N have formed a bond of 1.55 Å.", "That near the valence-band top, and at so high a charge, (+4/+3) may not lie in the gap at all, given the error of the correction for the cell's size.", "In the study in r²SCAN, the last hole at a charge of +4 is bound hardly more deeply, if at all, than one that traps itself in the perfect crystal, which gains perhaps 0.18 eV with its self-interaction avoided. So it may belong or pass to the host, and that charge may not be stable. HSE06 often makes so wide a gap too narrow, by a few tenths of an eV or, in the widest, by over 2 eV, so levels may lie further from one edge or both than is given, and one just inside the true gap may be missed.", "The search can miss holes that are trapped on separate anions, and the hybrid was given a further start for them only where its notes say so, on one choice of atoms. So a state with several holes may lie lower than any here, by some tenths of an eV or more, which would move or add levels on the valence band's side.", "This B has no valence electron left to give once the defect's charge is 0, so at +4 the further holes are on the host's atoms."], "on DD-RSH-CAM": ["Our DFT code then relaxed the perfect cell and ten of the defect's structures in DD-RSH-CAM, on the same lattice. The perfect cell's atoms moved by up to 0.01 Å, which gained 0.03 eV, and the defect's structures were given the same moves beforehand. The valence-band top and the gap of 4.26 eV are DD-RSH-CAM's by our DFT code for the crystal's own cell, whose atoms were relaxed likewise, but on a k-mesh and with its symmetry kept. That widened the gap by 0.04 eV. DD-RSH-CAM's share of exact exchange falls from 100% at short range to 20% at long range, which is the inverse of the crystal's electronic permittivity, and is half way between at 0.3 Å.", "The study in r²SCAN has these doubts. The closed shell at a charge of +2 came out unstable beside a stable open one, from whose structure it may not have been started. So a lower form or spin of it may have been missed, and its energy and levels aren't settled. By this method a hole also traps itself in the perfect crystal, by perhaps 0.18 eV, so no more than the rest of its depth binds it to the defect. The hybrid started only from its structures, so a level beside a charge of +2 isn't settled here either.", "At each structure's end our DFT code searched for a lower electronic state, with the net spin free. The atoms were held in that search, so it can miss a state that is lower only once they have moved. For the states that count it found none more than 0.03 eV lower.", "With r²SCAN, VASP also relaxed the states that are stable or nearly so in a larger supercell, of 144 atoms whose images lie 12.4 Å apart, and corrected them likewise. That changed their energies by −0.28 eV at +4, −0.18 eV at +3, −0.08 eV at +2, −0.07 eV at +1, +0.02 eV at 0 and +0.33 eV at −1. DD-RSH-CAM wasn't run in that cell, and its energies at those charges are given the same changes. Any other charge takes the change of the nearest one that was repeated without a trapped carrier. Where its own hole is spread and not trapped, that state takes the change of the one without it.", "As the Fermi level rises through the gap, the defect's charge seems to go from +4 to +3, then +1, then 0, then −1. (+4/+3) lies 0.61 eV above the valence-band top and 3.65 eV below the conduction-band bottom. (+3/+1) isn't settled, and came out 1.15 eV above the valence-band top and 3.11 eV below the conduction-band bottom. It takes more than one electron at once (negative U), and there the charge +2 lies 0.21 eV higher. (+1/0) lies 1.30 eV above the valence-band top and 2.96 eV below the conduction-band bottom. (0/−1) lies 4.06 eV above the valence-band top and 0.20 eV below the conduction-band bottom.", "Counting from the valence-band top, the study from r²SCAN's energies, in HSE06's gap of 3.7 eV, has (+3/+1) at 0.72 eV; (+1/0) at 0.82 eV. That puts (+3/+1) 2.99 eV and (+1/0) 2.89 eV below HSE06's conduction-band bottom. That study's energy at a charge of +1 isn't plain r²SCAN's, whose self-interaction tends to spread a carrier. The trapped hole's energy is taken from its orbital, as calculated in the same structure without that carrier. Not all of that study's levels are settled.", "At a charge of 0, it has 3 N at 1.46 to 1.56 Å, where Al had 4 N at 1.85 to 2.03 Å (of which 1 N is now 3.28 Å away), and lies 0.7 Å off the site. At a charge of +1, with one unpaired electron and 73% of the atoms' spin on one N, it has 3 N at 1.46 to 1.55 Å, where Al had 4 N at 1.85 to 2.03 Å (of which 1 N is now 3.23 Å away), and lies 0.7 Å off the site. At a charge of −1, with one unpaired electron and 54% of the atoms' spin on one Al and two Y, it has 3 N at 1.46 to 1.53 Å, where Al had 4 N at 1.85 to 2.03 Å (of which 1 N is now 3.44 Å away), and lies 0.9 Å off the site, and one Al atom has moved 0.9 Å off its site. At a charge of +3, with one unpaired electron and 76% of the atoms' spin on two N, it has 3 N at 1.46 to 1.51 Å, where Al had 4 N at 1.85 to 2.03 Å (of which 1 N is now 2.52 Å away), and lies 0.3 Å off the site, and one N atom has moved 2.0 Å off its site, and two N have formed a bond of 1.38 Å. At a charge of +4, it has 3 N at 1.44 to 1.53 Å, where Al had 4 N at 1.85 to 2.03 Å (of which 1 N is now 2.48 Å away), and lies 0.4 Å off the site, and one N atom has moved 2.0 Å off its site, and two N have formed a bond of 1.24 Å.", "At a charge of −2 it can rearrange, but the best such structure that was found misses being stable by 0.19 eV where it comes nearest: it has 3 N at 1.42 to 1.48 Å, where Al had 4 N at 1.85 to 2.03 Å (of which 1 N is now 3.39 Å away), and lies 0.9 Å off the site, and one N atom has moved 1.2 Å off its site.", "The defect's own relaxation in DD-RSH-CAM gained 0.12 eV at +4, 0.04 eV at +3, 0.04 eV at +2, 0.03 eV at +1, 0.01 eV at 0, 0.04 eV at −1, 0.05 eV at −2, 0.04 eV at −3 and 0.04 eV at −4. With self-interaction taken out, the study in r²SCAN traps a hole 0.82 eV from the valence-band top, at a charge of +1. Methods can differ by half an eV or more on such a carrier, even on one structure.", "The following capture's numbers are only for information, and aren't settled, since one of its two states isn't counted as stable. At a charge of +3 the defect can capture an electron from the conduction-band bottom, which frees 2.91 eV. The atoms then move, by 1.6 amu^½ Å in mass-weighted distance, and give 0.99 eV to phonons, so the emission peaks at 1.91 eV. Of that relaxation, 0.19 eV is the correction for the cell's size, mostly for the ions' polarisation beyond it. The motion and its forces are only those within the cell. By the forces that set off that motion, the phonons' mean energy is 92 meV, and so the Huang–Rhys factor is 11. That makes the band 0.71 eV wide at half its height in the cold, and 0.73 eV at 300 K. The two states' parabolas cross 0.92 eV up, which is the classical barrier to capture without light. Any error in DD-RSH-CAM's gap passes into these energies. This capture is at the level (+3/+2), 1.35 eV above the valence-band top and 2.91 eV below the conduction-band bottom. That isn't among the levels above, since the state at a charge of +2 misses being stable by 0.21 eV where it comes nearest. In that state, it has 3 N at 1.50 Å, where Al had 4 N at 1.85 to 2.03 Å (of which 1 N is now 2.50 Å away), and lies 0.3 Å off the site, and one N atom has moved 1.9 Å off its site, and two N have formed a bond of 1.55 Å.", "In the study in r²SCAN, the last hole at a charge of +4 is bound hardly more deeply, if at all, than one that traps itself in the perfect crystal, which gains perhaps 0.18 eV with its self-interaction avoided. So it may belong or pass to the host, and that charge may not be stable.", "The search can miss holes that are trapped on separate anions, and the hybrid was given a further start for them only where its notes say so, on one choice of atoms. So a state with several holes may lie lower than any here, by some tenths of an eV or more, which would move or add levels on the valence band's side.", "This B has no valence electron left to give once the defect's charge is 0, so at +4 the further holes are on the host's atoms."]}, "run_times": ["HSE06 single point, with a search for lower states, in our DFT code, 2 runs (72 atoms): 175 to 223 s each on 8 vCPUs (AMD EPYC, Intel Xeon).", "HSE06 relaxation, with a search for lower states, in our DFT code, 11 runs (72 atoms): 117 to 1,763 s each on 8 vCPUs (AMD EPYC, Intel Xeon).", "HSE06 band edges of the host in our DFT code (8 atoms): 15 s on 16 vCPUs (AMD EPYC).", "HSE06 relaxation of the host's own cell in our DFT code (8 atoms): 34 s on 8 vCPUs (AMD EPYC).", "HSE06 band edges of the host in our DFT code (8 atoms): 35 s on 8 vCPUs (Intel Xeon).", "DD-RSH-CAM single point, with a search for lower states, in our DFT code, 2 runs (72 atoms): 150 to 261 s each on 8 vCPUs (AMD EPYC).", "DD-RSH-CAM relaxation, with a search for lower states, in our DFT code, 11 runs (72 atoms): 179 to 3,509 s each on 8 vCPUs (AMD EPYC, Intel Xeon).", "DD-RSH-CAM band edges of the host in our DFT code (8 atoms): 25 s on 16 vCPUs (AMD EPYC).", "DD-RSH-CAM relaxation of the host's own cell in our DFT code (8 atoms): 42 s on 8 vCPUs (AMD EPYC).", "DD-RSH-CAM band edges of the host in our DFT code (8 atoms): 39 s on 8 vCPUs (AMD EPYC).", "HSE06 single point of a reference in our DFT code, 2 runs (1 to 12 atoms): 12 to 19 s each on 8 vCPUs (AMD EPYC).", "r²SCAN single point, with a search for lower states, in our DFT code, 4 runs (72 atoms): 29 to 59 s each on 8 vCPUs (AMD EPYC, Intel Xeon).", "r²SCAN single point of a reference in our DFT code, 2 runs (1 to 12 atoms): 3 s each on 8 vCPUs (AMD EPYC)."]}